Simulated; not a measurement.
{"formula": "HfPd2Pt", "space_group": "I4/mmm", "property": "plasma frequency and Fermi velocity", "method": {"name": "r²SCAN", "program": "The DFT code and BoltzTraP2 26.3.1", "known_error": "In our tests on 28 metals, its plasma frequencies missed the measured ones by 13% in the median and were mostly too high, most of all in the magnets Fe and FeSn, at 1.7 and 2.6 times the measured."}, "notes": ["BoltzTraP2 interpolated the bands from 278 irreducible k-points. The sums over the Fermi surface are at 300 K, without spin–orbit coupling. The plasma frequency is Drude's, unscreened. All electrons are taken to have one mean free path λ, which isn't calculated. Correlations that make electrons heavier are left out."], "values": {"plasma_frequency_eV": 4.43, "rms_fermi_velocity_1e5_m_per_s": 6.06, "resistivity_times_mean_free_path_1e-16_ohm_m2": 16.2, "lowest_plasma_frequency_eV": 3.95, "highest_plasma_frequency_eV": 5.26, "resistivity_times_mean_free_path_along_best_axis_1e-16_ohm_m2": 12.5, "resistivity_times_mean_free_path_along_worst_axis_1e-16_ohm_m2": 19.0}, "structure": {"cell": {"a": 3.974, "c": 8.106}, "sites": [["Hf", "2a", 0, 0, 0], ["Pd", "4d", 0, 0.5, 0.25], ["Pt", "2b", 0, 0, 0.5]], "relaxed_in": "r²SCAN", "starting_structure": "a calculated one from the Alexandria database"}, "ground_state": {"method": "r²SCAN", "program": "dft", "energy_above_hull_meV_per_atom": 77, "magnetic_order": "none"}, "notes_on_the_results": {"notes": ["The plasma frequency is 3.95 eV in the ab plane and 5.26 along c, with a root mean square of 4.43. On their own k-mesh, these sums have 0.33 states per eV and atom at the Fermi level.", "The resistivity times λ is 19.0 × 10⁻¹⁶ Ω m² in the ab plane and 12.5 along c, with a harmonic mean of 16.2.", "The remaining notes are on the crystal's structure and ground state.", "The crystal lies 77 meV per atom above another structure of this formula, one from Alexandria in space group P4/mmm."]}, "run_times": {"this_property": ["r²SCAN single point with band energies, 3 runs (4 atoms, 800 k-points): from 13 s (bands at 114 k-points) to 18 s (bands at 278 k-points) on 4 vCPUs (Intel Xeon), summing to 45 s.", "BoltzTraP2, band interpolation and Boltzmann transport, 2 runs (4 atoms, 3 bands): 13 s (114 irreducible k-points) and 13 s (278 irreducible k-points) on 4 vCPUs (Intel Xeon).", "Together these used 4.7 vCPU-minutes."]}}